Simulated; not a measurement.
{"material": "amorphous Al₀.₈Si₀.₂O₁.₆ on InSb", "family": "amorphous insulators on silicon, germanium and other cubic channels", "design": {"channel": "InSb", "host": "Al", "guest": "Si", "share": 0.2, "nitrogen": 0}, "what": "one periodic stack of amorphous Al₀.₈Si₀.₂O₁.₆ and InSb(001), with two interfaces", "formula": "Al64In48O140Sb40Si16", "method": "A stack is periodic, with two abrupt interfaces on InSb(001), and has no native oxide, interlayer, hydrogen or fixed charge. Both of the channel's faces end in In. The insulator has just enough extra anions to take the electrons of the faces' cut bonds. The insulator was melted and quenched between the faces by the learned potential PET-MAD, with every mass set to 25 u, under restraints that keep the channel whole, its back bonds free of anions, the anions apart and the film unpolarised. Then r²SCAN relaxed it for up to about eight steps at one k-point, with the channel's inner planes held, and lined up the two sides by the potentials at their atoms. The insulator's edges are medians over 6 cells of the glass alone, which PET-MAD quenched and r²SCAN relaxed. They are from PBE0 with 1/ε∞ of exact exchange, in one snapshot of PET-MAD's zero-point and 300 K vibrations. The channel's edges are HSE06's at r²SCAN's lattice, with the valence edge raised as spin–orbit coupling raises r²SCAN's. The code is our DFT code, but for the channel's lattice and spin–orbit shift and the glass's ε∞, which are VASP's.", "check_against_measurements": {"summary": "This method failed its check, against internal photoemission from one group on 12 channels and photoemission from seven groups on silicon. Between channels, a change in the insulator's conduction edge over the channel's valence edge was 0.68 eV off (root mean square), where 0.5 was allowed and predicting no change gives 0.70. A change of insulator was 0.69 eV off for electrons, against 0.64, and 0.87 for holes, against 0.92. Without silica, both were about twice as far off as predicting no change. Against internal photoemission, the conduction edges of insulators other than silica lay 0.5 eV too low on silicon, on average, and 0.5 eV too high on germanium. Barriers for holes were 0.7 eV too high on average, and Al₂O₃'s and HfO₂'s on silicon 0.9 to 2.3 eV too high. Nine of the alloy channels weren't compared, SiGe among them. The channel's gap, which the barrier for electrons subtracts, is unchecked, as are the density, the permittivity and the bonds.", "properties": {}}, "caveats": ["The potential feels no long-range field, and it sets where the ions near the interface end up, and so the interface's dipole. Melting eight pairs again in r²SCAN moved their mean barriers by up to 0.7 eV, and the standard errors leave that out.", "A stack has a gap if r²SCAN gives it over 0.3 eV at its one k-point. The others are averaged in, and the mean is unsound if they are the majority.", "By our own rule, a cell is partly crystallised if its cations' strongest Bragg peak is over half a perfect crystal's. Glassy ones have 0.15 to 0.4 of it, and some lie between.", "The hybrid's gaps of these glasses can miss those of real films by about 2 eV either way. Silica's is 9.9 eV against a measured 8.9 (Afanas'ev and Stesmans, 2000)."], "caution": "Some of these results are doubtful; see the notes after them.", "against_photoemission": "This very pair wasn't compared. In the check's Al₂O₃ on InSb, the insulator's conduction edge over the channel's valence edge is 0.12 eV above one group's measured value, and the barrier for holes is 0.94 eV above what follows from that group's gap of the insulator. This design may miss by another amount.", "this_stack": {"electron_barrier_ev": 3.362, "hole_barrier_ev": 4.153, "r2scan_gap_at_one_k_point_ev": 0.902}, "mean_of_all_stacks": {"electron_barrier_ev": 3.478, "hole_barrier_ev": 4.039, "percent_with_a_gap": 100.0}, "partly_crystallised": false, "strongest_bragg_peak_of_the_cations": 0.115, "mean_atom_of_the_channel_faces": {"bonds_to_insulator_anions": 2.625, "bonds_to_insulator_cations": 0.625, "bonds_along_the_face": 0.0, "share_with_under_four_bonds": 0.0}, "largest_force_left_ev_angstrom": 0.038, "quench_ps": 14.1, "structure_from_learned_potential": {"lattice_angstrom": [[13.113, 0.0, 0.0], [0.0, 13.113, 0.0], [0.0, 0.0, 34.465]], "sites_fractional": [["In", 0.9961, 0.0025, 0.4585], ["In", 0.2829, 0.2835, 0.46], ["In", 0.0721, 0.5121, 0.484], ["In", 0.2506, 0.7343, 0.4641], ["In", 0.5395, 0.9977, 0.4715], ["In", 0.7158, 0.2636, 0.4837], ["In", 0.5196, 0.4541, 0.488], ["In", 0.8596, 0.7552, 0.4982], ["Sb", 0.1371, 0.3935, 0.4188], ["Sb", 0.3883, 0.1159, 0.4309], ["Sb", 0.1379, 0.8781, 0.4209], ["Sb", 0.4039, 0.6165, 0.431], ["Sb", 0.623, 0.3758, 0.423], ["Sb", 0.8581, 0.1434, 0.4296], ["Sb", 0.6565, 0.86, 0.4294], ["Sb", 0.9048, 0.6201, 0.4361], ["In", 0.9993, 0.2534, 0.3811], ["In", 0.2605, 0.0085, 0.3786], ["In", 0.001, 0.7491, 0.3809], ["In", 0.2704, 0.5211, 0.3781], ["In", 0.4962, 0.2442, 0.3792], ["In", 0.7475, 0.0011, 0.3806], ["In", 0.5098, 0.7596, 0.3825], ["In", 0.7623, 0.5143, 0.3833], ["Sb", 0.125, 0.125, 0.3329], ["Sb", 0.375, 0.375, 0.3329], ["Sb", 0.125, 0.625, 0.3329], ["Sb", 0.375, 0.875, 0.3329], ["Sb", 0.625, 0.125, 0.3329], ["Sb", 0.875, 0.375, 0.3329], ["Sb", 0.625, 0.625, 0.3329], ["Sb", 0.875, 0.875, 0.3329], ["In", 0.0, 0.0, 0.2854], ["In", 0.25, 0.25, 0.2854], ["In", 0.0, 0.5, 0.2854], ["In", 0.25, 0.75, 0.2854], ["In", 0.5, 0.0, 0.2854], ["In", 0.75, 0.25, 0.2854], ["In", 0.5, 0.5, 0.2854], ["In", 0.75, 0.75, 0.2854], ["Sb", 0.125, 0.375, 0.2378], ["Sb", 0.375, 0.125, 0.2378], ["Sb", 0.125, 0.875, 0.2378], ["Sb", 0.375, 0.625, 0.2378], ["Sb", 0.625, 0.375, 0.2378], ["Sb", 0.875, 0.125, 0.2378], ["Sb", 0.625, 0.875, 0.2378], ["Sb", 0.875, 0.625, 0.2378], ["In", 0.0, 0.25, 0.1902], ["In", 0.25, 0.0, 0.1902], ["In", 0.0, 0.75, 0.1902], ["In", 0.25, 0.5, 0.1902], ["In", 0.5, 0.25, 0.1902], ["In", 0.75, 0.0, 0.1902], ["In", 0.5, 0.75, 0.1902], ["In", 0.75, 0.5, 0.1902], ["Sb", 0.125, 0.125, 0.1427], ["Sb", 0.375, 0.375, 0.1427], ["Sb", 0.125, 0.625, 0.1427], ["Sb", 0.375, 0.875, 0.1427], ["Sb", 0.625, 0.125, 0.1427], ["Sb", 0.875, 0.375, 0.1427], ["Sb", 0.625, 0.625, 0.1427], ["Sb", 0.875, 0.875, 0.1427], ["In", 0.0077, 0.9952, 0.094], ["In", 0.243, 0.2542, 0.0962], ["In", 0.9912, 0.511, 0.094], ["In", 0.2473, 0.7515, 0.0958], ["In", 0.4955, 0.0038, 0.0976], ["In", 0.7409, 0.2608, 0.0938], ["In", 0.5065, 0.4991, 0.0943], ["In", 0.7514, 0.7461, 0.0956], ["Sb", 0.124, 0.3841, 0.0485], ["Sb", 0.3711, 0.1297, 0.0522], ["Sb", 0.1419, 0.8829, 0.0454], ["Sb", 0.3704, 0.6193, 0.0489], ["Sb", 0.6274, 0.3881, 0.0409], ["Sb", 0.8837, 0.1399, 0.0522], ["Sb", 0.6085, 0.8667, 0.0525], ["Sb", 0.8645, 0.6284, 0.0433], ["In", 0.9605, 0.3056, 0.0043], ["In", 0.2542, 0.0348, 0.9939], ["In", 0.0216, 0.7409, 0.0034], ["In", 0.2896, 0.453, 0.0021], ["In", 0.4994, 0.2398, 0.0029], ["In", 0.7205, 0.0275, 0.0239], ["In", 0.4375, 0.7959, 0.0085], ["In", 0.7501, 0.5095, 0.982], ["Al", 0.73, 0.8199, 0.8719], ["Si", 0.8828, 0.2887, 0.8659], ["O", 0.1193, 0.8893, 0.7046], ["Al", 0.0287, 0.8576, 0.5413], ["Al", 0.3186, 0.4329, 0.8396], ["O", 0.8686, 0.3069, 0.8193], ["O", 0.3264, 0.1143, 0.9401], ["O", 0.0947, 0.0391, 0.9555], ["O", 0.3271, 0.5081, 0.7369], ["O", 0.8025, 0.7022, 0.6093], ["O", 0.3762, 0.3748, 0.4941], ["O", 0.6754, 0.6356, 0.809], ["O", 0.47, 0.9646, 0.9107], ["O", 0.595, 0.3229, 0.8869], ["O", 0.9822, 0.434, 0.7911], ["Al", 0.1623, 0.611, 0.9368], ["O", 0.2913, 0.6991, 0.7418], ["O", 0.6361, 0.7065, 0.6604], ["Si", 0.8157, 0.1771, 0.6396], ["O", 0.8796, 0.1191, 0.6029], ["O", 0.7108, 0.0064, 0.9616], ["Al", 0.7891, 0.9444, 0.9297], ["O", 0.9748, 0.7834, 0.7206], ["O", 0.8033, 0.7847, 0.758], ["Al", 0.98, 0.0248, 0.6081], ["O", 0.8102, 0.3584, 0.891], ["O", 0.4895, 0.6254, 0.6125], ["O", 0.6416, 0.6466, 0.7409], ["O", 0.4767, 0.591, 0.7904], ["O", 0.7223, 0.0948, 0.6392], ["Al", 0.759, 0.6495, 0.653], ["O", 0.4685, 0.4783, 0.5468], ["Al", 0.6751, 0.7499, 0.7785], ["O", 0.9987, 0.3117, 0.8766], ["O", 0.0065, 0.7877, 0.6366], ["Si", 0.6418, 0.121, 0.5465], ["Al", 0.9581, 0.3777, 0.5605], ["O", 0.7211, 0.2192, 0.5508], ["O", 0.2334, 0.9766, 0.5242], ["Si", 0.0775, 0.2249, 0.5173], ["O", 0.1591, 0.2966, 0.4974], ["O", 0.3194, 0.8799, 0.5916], ["O", 0.1929, 0.4225, 0.8622], ["Si", 0.7258, 0.5854, 0.8479], ["O", 0.9286, 0.6222, 0.7601], ["Al", 0.7047, 0.3305, 0.9183], ["Al", 0.6781, 0.1404, 0.7772], ["O", 0.5667, 0.8288, 0.7747], ["O", 0.0657, 0.5442, 0.9067], ["Al", 0.4416, 0.1031, 0.9141], ["Al", 0.3554, 0.6359, 0.7862], ["Al", 0.3412, 0.4359, 0.5377], ["O", 0.7306, 0.8063, 0.5283], ["O", 0.6742, 0.1599, 0.8287], ["Al", 0.7773, 0.0198, 0.6035], ["O", 0.7621, 0.3419, 0.7062], ["O", 0.9097, 0.4291, 0.9724], ["Al", 0.5517, 0.6956, 0.9266], ["Al", 0.4152, 0.5578, 0.6464], ["Al", 0.2285, 0.2474, 0.7863], ["O", 0.8267, 0.4149, 0.5601], ["Al", 0.4431, 0.4583, 0.7197], ["O", 0.1241, 0.2648, 0.8193], ["Si", 0.1448, 0.1535, 0.6592], ["O", 0.404, 0.4462, 0.8787], ["Al", 0.8455, 0.874, 0.7998], ["Si", 0.3805, 0.9212, 0.6285], ["Al", 0.6509, 0.1285, 0.9519], ["O", 0.4532, 0.4402, 0.6243], ["Al", 0.7432, 0.5085, 0.5385], ["O", 0.3138, 0.7575, 0.8084], ["O", 0.7541, 0.9547, 0.8807], ["Al", 0.2018, 0.6723, 0.5408], ["Al", 0.1659, 0.483, 0.5727], ["O", 0.9401, 0.9642, 0.7625], ["O", 0.173, 0.3319, 0.7498], ["O", 0.5976, 0.8037, 0.8917], ["Al", 0.3546, 0.5486, 0.9092], ["Al", 0.5477, 0.5068, 0.5881], ["O", 0.4263, 0.0356, 0.619], ["O", 0.521, 0.1676, 0.9476], ["Si", 0.3225, 0.014, 0.7862], ["O", 0.3976, 0.3618, 0.6898], ["O", 0.6707, 0.4129, 0.5144], ["O", 0.1383, 0.4685, 0.6245], ["O", 0.1197, 0.8136, 0.7787], ["O", 0.7035, 0.527, 0.6669], ["Al", 0.0634, 0.7784, 0.6799], ["O", 0.066, 0.0721, 0.64], ["O", 0.076, 0.6179, 0.8231], ["Al", 0.9047, 0.7931, 0.6062], ["O", 0.3588, 0.3309, 0.9706], ["Si", 0.5124, 0.8871, 0.8753], ["Al", 0.3755, 0.8712, 0.9301], ["O", 0.6398, 0.0157, 0.7723], ["O", 0.3066, 0.7521, 0.5217], ["O", 0.4541, 0.7679, 0.9479], ["O", 0.5489, 0.1424, 0.5744], ["O", 0.6352, 0.1484, 0.0049], ["O", 0.9841, 0.1439, 0.7982], ["O", 0.2799, 0.1278, 0.7822], ["O", 0.3103, 0.3504, 0.7995], ["Si", 0.1465, 0.8302, 0.9037], ["Al", 0.0676, 0.3336, 0.717], ["O", 0.1355, 0.6646, 0.681], ["O", 0.1858, 0.1989, 0.9843], ["O", 0.1436, 0.8002, 0.5512], ["Si", 0.5518, 0.9442, 0.7889], ["Al", 0.0533, 0.3791, 0.6454], ["O", 0.1545, 0.7924, 0.8581], ["O", 0.0692, 0.5964, 0.9765], ["Al", 0.8489, 0.2431, 0.7205], ["O", 0.9316, 0.78, 0.5575], ["O", 0.3075, 0.9278, 0.666], ["O", 0.4531, 0.2348, 0.6302], ["O", 0.7278, 0.4449, 0.777], ["O", 0.626, 0.1245, 0.4997], ["O", 0.2518, 0.5354, 0.5347], ["Al", 0.7317, 0.3308, 0.5797], ["Al", 0.9957, 0.2808, 0.7949], ["O", 0.0682, 0.1079, 0.499], ["O", 0.459, 0.1569, 0.8692], ["Al", 0.9749, 0.5307, 0.9476], ["O", 0.8279, 0.0149, 0.8156], ["O", 0.7326, 0.8257, 0.8212], ["O", 0.028, 0.436, 0.6899], ["O", 0.2578, 0.8864, 0.9039], ["O", 0.4109, 0.8167, 0.8737], ["O", 0.6247, 0.7908, 0.5849], ["Al", 0.143, 0.5516, 0.8622], ["Al", 0.5483, 0.7474, 0.6235], ["O", 0.9858, 0.3384, 0.6063], ["O", 0.2552, 0.3703, 0.5704], ["O", 0.3456, 0.9068, 0.9784], ["O", 0.6271, 0.2436, 0.7563], ["O", 0.9755, 0.2161, 0.9511], ["O", 0.145, 0.5407, 0.7498], ["Al", 0.2344, 0.6021, 0.7131], ["Si", 0.8975, 0.0724, 0.7824], ["O", 0.8574, 0.1665, 0.8778], ["O", 0.2468, 0.6115, 0.8877], ["O", 0.6617, 0.1204, 0.8978], ["Si", 0.879, 0.7079, 0.7327], ["Al", 0.8446, 0.4401, 0.802], ["O", 0.798, 0.8152, 0.9231], ["O", 0.651, 0.5814, 0.5664], ["Si", 0.4411, 0.1439, 0.5982], ["O", 0.948, 0.8142, 0.8213], ["O", 0.1453, 0.7451, 0.9367], ["O", 0.756, 0.2255, 0.9478], ["Al", 0.173, 0.5953, 0.6379], ["Si", 0.472, 0.3381, 0.6537], ["O", 0.8793, 0.1803, 0.6784], ["O", 0.8617, 0.6003, 0.9443], ["O", 0.2915, 0.5793, 0.6629], ["O", 0.8131, 0.1416, 0.7568], ["Al", 0.2925, 0.8396, 0.8491], ["Al", 0.6336, 0.884, 0.5474], ["O", 0.2847, 0.9555, 0.8247], ["O", 0.1308, 0.6556, 0.4953], ["O", 0.7534, 0.6808, 0.8772], ["O", 0.5312, 0.936, 0.525], ["Al", 0.7761, 0.6867, 0.928], ["O", 0.1915, 0.0984, 0.6973], ["O", 0.0404, 0.982, 0.565], ["Al", 0.0376, 0.8815, 0.7463], ["O", 0.277, 0.5379, 0.8103], ["O", 0.1761, 0.2439, 0.9119], ["O", 0.9707, 0.2778, 0.5263], ["Al", 0.6095, 0.608, 0.6945], ["O", 0.5838, 0.3441, 0.6731], ["Al", 0.5533, 0.4585, 0.8969], ["O", 0.9652, 0.8769, 0.9762], ["Al", 0.2394, 0.4485, 0.7679], ["Al", 0.5833, 0.1981, 0.8663], ["Al", 0.1274, 0.3056, 0.8688], ["O", 0.2254, 0.197, 0.6287], ["O", 0.2757, 0.5411, 0.9518], ["O", 0.6341, 0.5204, 0.8653], ["Al", 0.0322, 0.5539, 0.7775], ["O", 0.969, 0.8817, 0.4961], ["O", 0.5587, 0.4482, 0.745], ["Si", 0.0049, 0.9574, 0.9454], ["O", 0.8304, 0.5277, 0.8389], ["O", 0.4848, 0.5636, 0.6899], ["O", 0.6446, 0.4108, 0.603], ["O", 0.9648, 0.2806, 0.7435], ["Al", 0.0994, 0.172, 0.9472], ["O", 0.8058, 0.6227, 0.53], ["O", 0.2726, 0.9391, 0.75], ["O", 0.1753, 0.6241, 0.5888], ["Al", 0.2802, 0.2377, 0.95], ["O", 0.8359, 0.6742, 0.6918], ["O", 0.1393, 0.1793, 0.5573], ["O", 0.4859, 0.5796, 0.9168], ["O", 0.0473, 0.9024, 0.9061], ["Al", 0.2654, 0.8642, 0.5474], ["O", 0.0901, 0.2614, 0.6738], ["O", 0.6619, 0.6623, 0.952], ["Al", 0.8672, 0.1623, 0.9302], ["Al", 0.1369, 0.0504, 0.5393], ["Al", 0.2523, 0.8094, 0.7667], ["Al", 0.2464, 0.2383, 0.5823], ["Al", 0.7001, 0.3888, 0.6573], ["Al", 0.664, 0.3617, 0.7428], ["Al", 0.2284, 0.9727, 0.7003], ["O", 0.6496, 0.4373, 0.9409], ["Al", 0.7516, 0.0767, 0.8582], ["O", 0.3561, 0.1773, 0.5672], ["O", 0.4713, 0.8427, 0.6387], ["Al", 0.7228, 0.6998, 0.5636], ["O", 0.7748, 0.2918, 0.6275], ["O", 0.443, 0.9989, 0.7792], ["O", 0.8725, 0.9286, 0.6117], ["O", 0.0504, 0.469, 0.5442], ["O", 0.6987, 0.0106, 0.562], ["Al", 0.6005, 0.5529, 0.7765], ["O", 0.9004, 0.0264, 0.934], ["O", 0.5523, 0.9449, 0.838], ["Al", 0.0634, 0.7562, 0.8215]]}, "structure_after_r2scan": {"lattice_angstrom": [[13.113, 0.0, 0.0], [0.0, 13.113, 0.0], [0.0, 0.0, 34.465]], "sites_fractional": [["In", 0.9938, 0.9874, 0.4602], ["In", 0.277, 0.2683, 0.4589], ["In", 0.104, 0.4826, 0.489], ["In", 0.2459, 0.7223, 0.4648], ["In", 0.5361, 0.9835, 0.4711], ["In", 0.7125, 0.2461, 0.4832], ["In", 0.5163, 0.4336, 0.4886], ["In", 0.86, 0.7332, 0.4993], ["Sb", 0.1389, 0.387, 0.4175], ["Sb", 0.3872, 0.1055, 0.4304], ["Sb", 0.1365, 0.869, 0.4212], ["Sb", 0.4039, 0.6094, 0.4324], ["Sb", 0.6252, 0.3675, 0.423], ["Sb", 0.858, 0.1317, 0.4315], ["Sb", 0.6568, 0.8493, 0.4288], ["Sb", 0.9109, 0.606, 0.4354], ["In", 0.9944, 0.2479, 0.3821], ["In", 0.2559, 0.0031, 0.3783], ["In", 0.9951, 0.7434, 0.381], ["In", 0.2704, 0.5204, 0.378], ["In", 0.4933, 0.2407, 0.3795], ["In", 0.7434, 0.9961, 0.3806], ["In", 0.5057, 0.7548, 0.3824], ["In", 0.7624, 0.5152, 0.384], ["Sb", 0.125, 0.125, 0.3329], ["Sb", 0.375, 0.375, 0.3329], ["Sb", 0.125, 0.625, 0.3329], ["Sb", 0.375, 0.875, 0.3329], ["Sb", 0.625, 0.125, 0.3329], ["Sb", 0.875, 0.375, 0.3329], ["Sb", 0.625, 0.625, 0.3329], ["Sb", 0.875, 0.875, 0.3329], ["In", 0.0, 0.0, 0.2854], ["In", 0.25, 0.25, 0.2854], ["In", 0.0, 0.5, 0.2854], ["In", 0.25, 0.75, 0.2854], ["In", 0.5, 0.0, 0.2854], ["In", 0.75, 0.25, 0.2854], ["In", 0.5, 0.5, 0.2854], ["In", 0.75, 0.75, 0.2854], ["Sb", 0.125, 0.375, 0.2378], ["Sb", 0.375, 0.125, 0.2378], ["Sb", 0.125, 0.875, 0.2378], ["Sb", 0.375, 0.625, 0.2378], ["Sb", 0.625, 0.375, 0.2378], ["Sb", 0.875, 0.125, 0.2378], ["Sb", 0.625, 0.875, 0.2378], ["Sb", 0.875, 0.625, 0.2378], ["In", 0.0, 0.25, 0.1902], ["In", 0.25, 0.0, 0.1902], ["In", 0.0, 0.75, 0.1902], ["In", 0.25, 0.5, 0.1902], ["In", 0.5, 0.25, 0.1902], ["In", 0.75, 0.0, 0.1902], ["In", 0.5, 0.75, 0.1902], ["In", 0.75, 0.5, 0.1902], ["Sb", 0.125, 0.125, 0.1427], ["Sb", 0.375, 0.375, 0.1427], ["Sb", 0.125, 0.625, 0.1427], ["Sb", 0.375, 0.875, 0.1427], ["Sb", 0.625, 0.125, 0.1427], ["Sb", 0.875, 0.375, 0.1427], ["Sb", 0.625, 0.625, 0.1427], ["Sb", 0.875, 0.875, 0.1427], ["In", 0.0082, 0.9933, 0.0945], ["In", 0.2429, 0.2533, 0.0962], ["In", 0.9919, 0.5098, 0.0939], ["In", 0.2483, 0.7493, 0.0956], ["In", 0.4965, 0.0017, 0.0973], ["In", 0.7421, 0.2583, 0.0939], ["In", 0.5066, 0.499, 0.094], ["In", 0.753, 0.7436, 0.0957], ["Sb", 0.1176, 0.3764, 0.0478], ["Sb", 0.3643, 0.1215, 0.0519], ["Sb", 0.1352, 0.8748, 0.0444], ["Sb", 0.3655, 0.6112, 0.0478], ["Sb", 0.6205, 0.3788, 0.0403], ["Sb", 0.8787, 0.1306, 0.051], ["Sb", 0.6041, 0.8581, 0.052], ["Sb", 0.8584, 0.6192, 0.0429], ["In", 0.9558, 0.2918, 0.0036], ["In", 0.2464, 0.0221, 0.9944], ["In", 0.0143, 0.729, 0.0034], ["In", 0.2833, 0.4421, 0.0021], ["In", 0.4921, 0.2288, 0.0021], ["In", 0.7144, 0.0184, 0.0231], ["In", 0.4336, 0.7872, 0.0081], ["In", 0.7391, 0.4941, 0.9821], ["Al", 0.7183, 0.8026, 0.8719], ["Si", 0.8703, 0.2707, 0.8649], ["O", 0.1101, 0.8694, 0.7046], ["Al", 0.0281, 0.8395, 0.5421], ["Al", 0.3083, 0.4161, 0.8398], ["O", 0.8545, 0.2888, 0.8184], ["O", 0.3163, 0.1003, 0.94], ["O", 0.0841, 0.0233, 0.954], ["O", 0.3172, 0.4865, 0.7362], ["O", 0.7957, 0.6835, 0.6086], ["O", 0.3734, 0.3533, 0.4943], ["O", 0.6664, 0.6178, 0.8087], ["O", 0.4588, 0.9494, 0.91], ["O", 0.5848, 0.3058, 0.8861], ["O", 0.9719, 0.4148, 0.7914], ["Al", 0.1526, 0.5961, 0.9369], ["O", 0.2834, 0.6792, 0.7425], ["O", 0.6291, 0.6853, 0.6596], ["Si", 0.8099, 0.1555, 0.64], ["O", 0.8755, 0.0995, 0.6031], ["O", 0.7011, 0.9919, 0.9612], ["Al", 0.7784, 0.9275, 0.9295], ["O", 0.9666, 0.7635, 0.7212], ["O", 0.7936, 0.7658, 0.7577], ["Al", 0.9769, 0.0067, 0.6075], ["O", 0.8005, 0.3417, 0.8905], ["O", 0.4816, 0.6039, 0.6128], ["O", 0.6338, 0.6269, 0.7405], ["O", 0.4689, 0.5734, 0.7895], ["O", 0.7181, 0.0717, 0.6387], ["Al", 0.7523, 0.6298, 0.6523], ["O", 0.4618, 0.4587, 0.5475], ["Al", 0.6656, 0.7306, 0.7782], ["O", 0.9878, 0.292, 0.8735], ["O", 0.9998, 0.7628, 0.6368], ["Si", 0.6386, 0.1016, 0.5467], ["Al", 0.9535, 0.3577, 0.5617], ["O", 0.7184, 0.1981, 0.5517], ["O", 0.2326, 0.9563, 0.5243], ["Si", 0.0774, 0.2083, 0.5187], ["O", 0.1556, 0.2844, 0.4985], ["O", 0.319, 0.8623, 0.5925], ["O", 0.1812, 0.4057, 0.8615], ["Si", 0.715, 0.5674, 0.8478], ["O", 0.9184, 0.6018, 0.7599], ["Al", 0.6942, 0.315, 0.9175], ["Al", 0.6687, 0.121, 0.7768], ["O", 0.5575, 0.8096, 0.7741], ["O", 0.0553, 0.5284, 0.9071], ["Al", 0.4307, 0.0883, 0.9137], ["Al", 0.348, 0.6191, 0.7871], ["Al", 0.3368, 0.4126, 0.5378], ["O", 0.7296, 0.7876, 0.5293], ["O", 0.6634, 0.141, 0.8281], ["Al", 0.7741, 0.9988, 0.6028], ["O", 0.7565, 0.3225, 0.7067], ["O", 0.9016, 0.414, 0.9724], ["Al", 0.5408, 0.6799, 0.927], ["Al", 0.4086, 0.536, 0.6469], ["Al", 0.2204, 0.229, 0.7861], ["O", 0.8222, 0.3946, 0.5611], ["Al", 0.4346, 0.4388, 0.7205], ["O", 0.1157, 0.2455, 0.8187], ["Si", 0.1376, 0.1357, 0.6607], ["O", 0.3933, 0.4304, 0.8789], ["Al", 0.8349, 0.8545, 0.8], ["Si", 0.3776, 0.9018, 0.6303], ["Al", 0.6401, 0.1133, 0.9511], ["O", 0.4485, 0.4183, 0.6253], ["Al", 0.7375, 0.4872, 0.5397], ["O", 0.305, 0.74, 0.8087], ["O", 0.7428, 0.9373, 0.8804], ["Al", 0.1977, 0.6563, 0.5414], ["Al", 0.1628, 0.4616, 0.5747], ["O", 0.9323, 0.9467, 0.7623], ["O", 0.1657, 0.3139, 0.7497], ["O", 0.5863, 0.7874, 0.8917], ["Al", 0.3449, 0.5338, 0.9092], ["Al", 0.5418, 0.4854, 0.5888], ["O", 0.4272, 0.0146, 0.6212], ["O", 0.5108, 0.154, 0.9467], ["Si", 0.3125, 0.9949, 0.786], ["O", 0.3923, 0.3405, 0.6907], ["O", 0.6654, 0.3899, 0.5162], ["O", 0.1288, 0.4514, 0.6258], ["O", 0.1112, 0.7935, 0.7787], ["O", 0.6978, 0.5071, 0.6667], ["Al", 0.055, 0.7577, 0.6806], ["O", 0.0608, 0.0547, 0.6401], ["O", 0.0661, 0.5994, 0.8232], ["Al", 0.9003, 0.7714, 0.6055], ["O", 0.3474, 0.3184, 0.97], ["Si", 0.5011, 0.8703, 0.8751], ["Al", 0.3649, 0.8562, 0.9301], ["O", 0.6291, 0.9969, 0.7718], ["O", 0.3042, 0.7325, 0.5229], ["O", 0.4435, 0.7532, 0.9479], ["O", 0.5455, 0.1212, 0.5746], ["O", 0.6261, 0.136, 0.0037], ["O", 0.9719, 0.1254, 0.8003], ["O", 0.2714, 0.1091, 0.7815], ["O", 0.3013, 0.3322, 0.8001], ["Si", 0.1357, 0.8151, 0.9034], ["Al", 0.0582, 0.3152, 0.718], ["O", 0.1297, 0.6453, 0.6813], ["O", 0.1745, 0.1833, 0.9838], ["O", 0.1427, 0.7821, 0.5535], ["Si", 0.5416, 0.9248, 0.7884], ["Al", 0.0444, 0.3609, 0.6467], ["O", 0.1442, 0.7758, 0.858], ["O", 0.0595, 0.5828, 0.9765], ["Al", 0.8412, 0.2225, 0.7212], ["O", 0.9338, 0.7564, 0.5574], ["O", 0.3, 0.9106, 0.6664], ["O", 0.4531, 0.213, 0.6319], ["O", 0.718, 0.4281, 0.7764], ["O", 0.6216, 0.1079, 0.4999], ["O", 0.2399, 0.5068, 0.5313], ["Al", 0.7263, 0.3099, 0.5801], ["Al", 0.9854, 0.2618, 0.7961], ["O", 0.0715, 0.0926, 0.4993], ["O", 0.4482, 0.1401, 0.8685], ["Al", 0.965, 0.5166, 0.9481], ["O", 0.8168, 0.9948, 0.8154], ["O", 0.7223, 0.8068, 0.8212], ["O", 0.0159, 0.4164, 0.6909], ["O", 0.247, 0.8708, 0.9036], ["O", 0.3998, 0.7997, 0.8738], ["O", 0.6137, 0.7686, 0.5834], ["Al", 0.1311, 0.5341, 0.8629], ["Al", 0.5404, 0.7263, 0.6231], ["O", 0.9779, 0.3185, 0.6079], ["O", 0.2543, 0.3517, 0.5731], ["O", 0.3383, 0.8947, 0.9782], ["O", 0.6199, 0.2246, 0.7556], ["O", 0.9656, 0.201, 0.9501], ["O", 0.1356, 0.5217, 0.7502], ["Al", 0.2269, 0.5817, 0.7138], ["Si", 0.8881, 0.053, 0.783], ["O", 0.8451, 0.1492, 0.8773], ["O", 0.236, 0.5943, 0.8872], ["O", 0.6497, 0.1025, 0.8972], ["Si", 0.8697, 0.6887, 0.7328], ["Al", 0.8341, 0.4225, 0.8019], ["O", 0.787, 0.7983, 0.9227], ["O", 0.6447, 0.5601, 0.5674], ["Si", 0.4404, 0.1225, 0.5999], ["O", 0.9388, 0.7952, 0.8203], ["O", 0.1351, 0.7302, 0.9365], ["O", 0.745, 0.2095, 0.9464], ["Al", 0.1686, 0.5767, 0.6385], ["Si", 0.4683, 0.3174, 0.6551], ["O", 0.8717, 0.1587, 0.6793], ["O", 0.8507, 0.584, 0.9442], ["O", 0.2853, 0.5583, 0.6636], ["O", 0.8041, 0.1215, 0.757], ["Al", 0.2819, 0.8225, 0.8493], ["Al", 0.629, 0.8637, 0.5467], ["O", 0.2745, 0.938, 0.8247], ["O", 0.1279, 0.6397, 0.4961], ["O", 0.7402, 0.6627, 0.8774], ["O", 0.5275, 0.9154, 0.5236], ["Al", 0.7647, 0.6702, 0.9282], ["O", 0.182, 0.0789, 0.6987], ["O", 0.0409, 0.9648, 0.5652], ["Al", 0.0287, 0.8623, 0.7468], ["O", 0.2703, 0.5202, 0.8097], ["O", 0.1657, 0.2287, 0.9113], ["O", 0.9692, 0.2575, 0.528], ["Al", 0.603, 0.5876, 0.6941], ["O", 0.5799, 0.3256, 0.6747], ["Al", 0.5431, 0.4421, 0.8967], ["O", 0.9551, 0.8623, 0.9754], ["Al", 0.2308, 0.43, 0.7684], ["Al", 0.5725, 0.1808, 0.8657], ["Al", 0.1173, 0.2876, 0.868], ["O", 0.221, 0.179, 0.6311], ["O", 0.267, 0.5289, 0.9519], ["O", 0.6228, 0.5006, 0.8637], ["Al", 0.0223, 0.5345, 0.7777], ["O", 0.9683, 0.8659, 0.4973], ["O", 0.5491, 0.4279, 0.7459], ["Si", 0.9942, 0.9423, 0.9444], ["O", 0.8201, 0.5106, 0.8386], ["O", 0.4783, 0.5423, 0.6902], ["O", 0.6387, 0.3893, 0.6035], ["O", 0.9573, 0.2591, 0.7444], ["Al", 0.0894, 0.1558, 0.9464], ["O", 0.7965, 0.6019, 0.5295], ["O", 0.2624, 0.9193, 0.7501], ["O", 0.1831, 0.6004, 0.5888], ["Al", 0.2694, 0.2237, 0.9501], ["O", 0.8274, 0.6559, 0.6916], ["O", 0.1411, 0.1622, 0.558], ["O", 0.4764, 0.5641, 0.9164], ["O", 0.0356, 0.8859, 0.9052], ["Al", 0.2651, 0.8455, 0.5484], ["O", 0.0823, 0.2434, 0.6748], ["O", 0.6508, 0.6465, 0.9524], ["Al", 0.857, 0.1466, 0.9299], ["Al", 0.1383, 0.033, 0.5396], ["Al", 0.2435, 0.7897, 0.7668], ["Al", 0.2453, 0.2192, 0.5851], ["Al", 0.6959, 0.3686, 0.6577], ["Al", 0.6553, 0.343, 0.7422], ["Al", 0.2191, 0.9531, 0.7006], ["O", 0.639, 0.4219, 0.9397], ["Al", 0.74, 0.0588, 0.8581], ["O", 0.353, 0.1558, 0.5698], ["O", 0.4657, 0.8209, 0.641], ["Al", 0.7149, 0.6793, 0.5631], ["O", 0.768, 0.2699, 0.6281], ["O", 0.4325, 0.9782, 0.7784], ["O", 0.8712, 0.9083, 0.6098], ["O", 0.0479, 0.4478, 0.5466], ["O", 0.6947, 0.9905, 0.5613], ["Al", 0.5929, 0.5333, 0.7765], ["O", 0.8896, 0.0103, 0.9329], ["O", 0.5411, 0.926, 0.8374], ["Al", 0.0541, 0.7376, 0.8214]]}, "definitions": "The barrier for holes is the channel's valence edge less the insulator's, and that for electrons is the insulator's conduction edge less the channel's. By our own rule, the glass's valence edge passes over one filled level for every 20 anions, which in oxides usually puts it 0.2 to 0.7 eV under the highest, and with nitrogen can put it further. Its conduction edge passes over up to as many empty levels that are spread over fewer than ten atoms.", "notes_on_the_results": {"caveats": ["The channel has next to no gap in this calculation, and any that the real one has would lower the barrier for electrons."]}, "run_times": ["r²SCAN and HSE06 on the channel's crystal in our DFT code (8 atoms): 59 s on 16 vCPUs (AMD EPYC).", "melt, quench and vibrations of the glass with PET-MAD, 6 runs (117 atoms): 1,820 to 1,961 s each on 4 vCPUs (AMD EPYC).", "r²SCAN relaxation of the glass in our DFT code, 6 runs (117 atoms): 81 to 266 s each on 16 vCPUs (AMD EPYC).", "levels of the glass in our DFT code, once with HSE06 and twice with dielectric-dependent PBE0, 6 runs (117 atoms): 115 to 319 s each on 16 vCPUs (AMD EPYC).", "melt and quench of the insulator on the channel with PET-MAD, 10 runs (308 atoms): 777 to 3,212 s each on 16 vCPUs (AMD EPYC, Intel Xeon).", "r²SCAN relaxation of the stack in our DFT code, 10 runs (308 atoms): 251 to 1,322 s each on 16 vCPUs (AMD EPYC, Intel Xeon)."]}